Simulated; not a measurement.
{"material": "amorphous SiO₂/largely crystalline HfO₂ with an oxide layer of 50% Sn and 50% Sr", "family": "dipole layers between amorphous silica and largely crystalline hafnia", "design": {"dopant": "Sr", "codopant": "Sn", "share": 50}, "added_cations_1e14_per_cm2": {"Sn": 3.63, "Sr": 3.63}, "method": "Learned potentials made this structure. NEP89 quenched the two films, and PET-MAD relaxed them, and then, with every mass set to 25 u, melted the middle of the stack at 5000 K, held it at 3200 K for 4.5 ps, cooled it to 1400 K in 9 ps and then to 100 K, and relaxed it. r²SCAN at 500 eV (PAW, Γ point, dipole correction) then relaxed it for up to 12 steps, towards 0.12 eV/Å. Atoms tagged 0 stayed where the potentials put them, and those tagged 2 moved as one body. The undoped stacks' and crystalline oxides' values were calculated beforehand in the DFT code, with the same PAW files. A threshold shift is the vacuum step of a blank, which is the same stack with a layer of HfO₂, less this stack's.", "check_against_measurements": "This method missed its check: for six elements, differences between mean shifts were 0.32 V off, where 0.25 was allowed and predicting no change gives 0.44. That supports a large change's direction, and not its size. The other quantities are unchecked. No measured shift was compared for Sn. Measured with Sr alone, in other stacks: the most negative of five caps of unknown dose (Kirsch et al., Applied Physics Letters, 2008), whose shifts were 0.25 to 0.6 V in size (Sivasubramani et al., VLSI Symposium 2007).", "limits": "There is no silicon channel, gate metal or fixed charge, and the layer was put at the interface by hand. The potentials have no explicit long-range electrostatics. PET-MAD's energies favour large dipoles more than r²SCAN's do, so it probably exaggerates differences between layers. The slab's free faces can set its gap. The melt's height is fixed by an assumed volume for each oxide, which the added thickness mostly repeats.", "note": "This is one small glass. Its step scatters from glass to glass by 0.6 to 1.2 V, depending on the layer, so only the mean of many is a prediction. A state's shares are as the DFT code divides it among the atoms, and another division would give other shares.", "zero_of_the_shifts": "The blank only adds HfO₂ to HfO₂, which should shift nothing, yet its vacuum step lies 0.26 ± 0.05 V from that of the stack with no layer, for an unknown cause. So the zero of these shifts is unsure by about that much, and those from the blank were mostly more negative than the measured ones.", "threshold_shift_of_all_cells_V": {"mean": -0.624, "standard_error": 0.077, "cells": 123, "mean_from_the_stack_with_no_layer": -0.378}, "r2SCAN": {"vacuum_step_hafnia_less_silica_eV": -1.175, "slab_gap_eV": 2.915, "highest_filled_state_shares": {"Si": 0.01, "O": 0.95, "Hf": 0.01, "Sn": 0.02, "Sr": 0.01}, "lowest_empty_state_shares": {"Si": 0.03, "O": 0.57, "Hf": 0.05, "Sn": 0.34, "Sr": 0.02}, "threshold_shift_V": 0.324, "largest_force_left_eV_per_angstrom": 0.115, "dopants": {"Sn": {"effective_coordination_number": 4.64, "oxygen_bond_angstrom": 2.01, "share_of_its_oxygens_on_Si": 0.47, "share_of_its_oxygens_on_Hf": 0.41}, "Sr": {"effective_coordination_number": 5.17, "oxygen_bond_angstrom": 2.502, "share_of_its_oxygens_on_Si": 0.63, "share_of_its_oxygens_on_Hf": 0.42}}, "Si_O_Si_bridges": 41, "oxygens_on_one_Si": 14, "O_O_bonds": 0}, "structure_from_the_learned_potentials": {"cell_angstrom": [10.5, 10.5, 29.0], "elements": "Si O Si O O O O O O Si O O O O Si Si O Si O Si O O O O Si O Si Si O O Si O O Si Si Si O O O Si O Si O O O Si Si Si Si O O O O O O O O O O O Si Si O O Si O O Si O O O O O O O Hf Hf O O Hf O O O Hf O O Hf O Hf O O Hf O Hf O O Hf Hf O O Hf O O Hf O O O O Hf Hf Hf O O O O O Hf O Hf O O O O O O O O Hf Hf O O O Hf Hf Hf O O O O O O Hf Hf O Sn O O O O O O Sr O O Sn O Sn Sr O Sn O Sr Sr O", "tags": "00010100001101010001111001111001111101100101001000011001000111011110001111212111112121212121211111221211212122221112212222211211122122121222122211111111111111111111", "positions_angstrom": [[9.522, 5.212, 6.358], [1.116, 10.161, 7.569], [8.882, 2.516, 6.352], [2.716, 9.818, 11.549], [2.77, 6.05, 5.526], [10.487, 4.941, 15.261], [8.828, 3.955, 5.574], [6.67, 3.954, 8.924], [2.35, 8.626, 5.644], [1.227, 9.735, 5.979], [6.433, 7.788, 15.23], [8.858, 4.437, 12.997], [7.623, 1.512, 6.084], [4.108, 8.479, 9.784], [9.323, 7.994, 6.298], [2.758, 4.856, 9.098], [2.025, 3.406, 5.263], [4.542, 7.228, 8.809], [2.175, 1.933, 7.314], [2.815, 9.417, 9.98], [7.721, 1.509, 10.139], [0.926, 1.562, 9.733], [2.076, 2.204, 12.384], [5.944, 7.46, 7.99], [6.15, 8.318, 6.61], [1.874, 8.906, 14.094], [7.16, 7.04, 13.987], [10.36, 8.446, 9.275], [3.018, 0.291, 9.15], [8.635, 5.38, 7.726], [1.447, 2.0, 5.857], [7.019, 9.552, 10.582], [5.328, 2.543, 10.699], [6.33, 8.37, 11.516], [9.649, 4.324, 11.588], [1.377, 2.595, 10.937], [1.71, 0.561, 5.136], [2.459, 3.62, 10.175], [5.093, 9.041, 12.421], [3.375, 7.465, 6.094], [9.518, 6.581, 5.516], [9.076, 5.022, 14.524], [7.717, 8.217, 6.19], [4.126, 5.714, 9.44], [3.365, 7.484, 7.72], [2.111, 4.739, 6.24], [0.997, 6.447, 10.783], [8.258, 4.146, 8.701], [6.875, 0.624, 7.251], [3.033, 4.495, 7.535], [9.944, 7.774, 7.804], [7.387, 1.438, 18.005], [0.384, 5.335, 11.778], [5.924, 9.937, 6.703], [8.842, 2.826, 7.949], [9.562, 9.747, 9.877], [4.935, 7.755, 5.639], [0.576, 4.932, 6.738], [10.242, 9.147, 5.61], [1.456, 8.688, 9.486], [8.093, 10.444, 9.739], [6.387, 2.376, 9.553], [5.98, 1.523, 8.243], [10.167, 7.306, 10.419], [2.543, 9.85, 15.238], [8.792, 4.484, 10.223], [7.425, 7.998, 12.713], [1.67, 0.915, 8.466], [10.326, 1.927, 5.98], [8.086, 10.448, 8.096], [1.472, 5.792, 9.361], [2.298, 6.966, 11.566], [6.404, 5.653, 13.642], [3.824, 6.903, 17.774], [1.502, 4.606, 23.859], [1.339, 10.321, 18.346], [8.507, 6.051, 22.329], [4.822, 8.767, 19.909], [4.95, 6.156, 20.155], [10.319, 7.463, 19.625], [8.613, 3.576, 19.996], [1.431, 1.082, 20.21], [6.75, 2.216, 21.853], [10.217, 2.342, 19.733], [1.495, 2.163, 23.797], [1.903, 3.255, 15.967], [3.25, 3.459, 23.436], [1.513, 6.361, 20.211], [6.752, 3.466, 23.44], [8.64, 6.213, 20.193], [5.005, 9.857, 23.856], [3.162, 2.216, 19.618], [10.248, 7.458, 21.838], [3.302, 7.545, 19.744], [1.694, 8.779, 19.53], [5.132, 5.198, 16.201], [8.509, 10.135, 18.43], [4.626, 7.242, 15.795], [6.755, 10.185, 22.043], [8.508, 9.863, 23.854], [6.914, 2.315, 19.737], [3.255, 4.93, 22.044], [9.421, 3.37, 17.459], [6.642, 7.908, 19.684], [10.251, 10.185, 22.032], [5.931, 7.057, 10.72], [3.25, 2.208, 21.848], [8.533, 8.712, 19.947], [5.005, 0.8, 22.334], [10.255, 8.712, 23.422], [1.502, 0.797, 22.321], [10.243, 2.212, 21.842], [10.014, 1.896, 14.724], [8.589, 10.468, 16.296], [10.166, 5.935, 18.062], [8.503, 2.17, 23.805], [5.005, 6.048, 22.332], [8.682, 6.634, 14.525], [3.256, 8.711, 23.426], [6.765, 7.464, 21.847], [3.258, 7.457, 21.843], [3.257, 10.181, 22.035], [4.999, 4.609, 23.864], [6.74, 9.246, 18.171], [6.575, 3.908, 18.529], [1.504, 7.415, 23.792], [6.508, 2.084, 15.51], [0.657, 4.284, 17.13], [8.338, 5.052, 18.61], [8.514, 7.42, 23.804], [6.754, 4.936, 22.05], [5.053, 1.502, 20.048], [8.502, 0.804, 22.327], [1.504, 6.043, 22.325], [5.041, 5.227, 18.294], [4.998, 2.166, 23.81], [8.476, 0.966, 20.212], [5.01, 7.416, 23.802], [8.504, 4.614, 23.861], [10.253, 4.93, 22.04], [6.855, 6.439, 18.25], [6.76, 8.713, 23.432], [10.25, 3.46, 23.432], [1.506, 9.857, 23.847], [5.989, 3.958, 14.844], [3.068, 0.862, 18.159], [10.213, 0.969, 18.275], [10.146, 8.824, 18.023], [7.98, 4.191, 15.428], [1.212, 3.411, 18.943], [3.914, 9.207, 15.836], [5.306, 0.387, 17.107], [1.401, 9.962, 16.358], [10.38, 2.906, 11.463], [8.448, 1.97, 16.131], [4.812, 3.33, 13.465], [1.419, 2.23, 14.37], [5.286, 4.872, 11.539], [2.866, 0.826, 14.613], [3.221, 8.241, 12.722], [3.791, 6.916, 14.101], [4.444, 1.166, 12.449], [9.94, 8.698, 15.517], [3.809, 3.798, 18.705]]}, "structure_after_r2SCAN": {"cell_angstrom": [10.5, 10.5, 29.0], "elements": "Si O Si O O O O O O Si O O O O Si Si O Si O Si O O O O Si O Si Si O O Si O O Si Si Si O O O Si O Si O O O Si Si Si Si O O O O O O O O O O O Si Si O O Si O O Si O O O O O O O Hf Hf O O Hf O O O Hf O O Hf O Hf O O Hf O Hf O O Hf Hf O O Hf O O Hf O O O O Hf Hf Hf O O O O O Hf O Hf O O O O O O O O Hf Hf O O O Hf Hf Hf O O O O O O Hf Hf O Sn O O O O O O Sr O O Sn O Sn Sr O Sn O Sr Sr O", "tags": "00010100001101010001111001111001111101100101001000011001000111011110001111212111112121212121211111221211212122221112212222211211122122121222122211111111111111111111", "positions_angstrom": [[9.522, 5.212, 6.358], [1.116, 10.161, 7.569], [8.882, 2.516, 6.352], [2.786, 9.724, 11.54], [2.77, 6.05, 5.526], [10.862, 4.857, 15.016], [8.828, 3.955, 5.574], [6.67, 3.954, 8.924], [2.35, 8.626, 5.644], [1.227, 9.735, 5.979], [6.675, 7.501, 14.909], [8.99, 4.078, 13.09], [7.623, 1.512, 6.084], [4.1, 8.496, 9.759], [9.323, 7.994, 6.298], [2.725, 4.865, 9.076], [2.025, 3.406, 5.263], [4.542, 7.228, 8.809], [2.175, 1.933, 7.314], [2.804, 9.423, 9.959], [7.672, 1.488, 10.168], [0.914, 1.588, 9.697], [2.418, 2.02, 12.18], [5.944, 7.46, 7.99], [6.15, 8.318, 6.61], [2.169, 8.549, 13.918], [7.46, 6.836, 13.66], [10.351, 8.465, 9.266], [3.014, 0.313, 9.166], [8.635, 5.38, 7.726], [1.447, 2.0, 5.857], [7.0, 9.5, 10.457], [5.254, 2.574, 10.618], [6.404, 8.251, 11.35], [9.704, 4.172, 11.622], [1.55, 2.53, 10.885], [1.71, 0.561, 5.136], [2.543, 3.619, 10.147], [5.243, 8.911, 12.336], [3.375, 7.465, 6.094], [9.518, 6.581, 5.516], [9.38, 4.948, 14.455], [7.717, 8.217, 6.19], [4.052, 5.739, 9.432], [3.365, 7.484, 7.72], [2.111, 4.739, 6.24], [0.91, 6.378, 10.735], [8.258, 4.146, 8.701], [6.875, 0.624, 7.251], [3.033, 4.495, 7.535], [9.944, 7.774, 7.804], [7.775, 1.022, 17.55], [0.248, 5.376, 11.808], [5.924, 9.937, 6.703], [8.842, 2.826, 7.949], [9.573, 9.773, 9.882], [4.935, 7.755, 5.639], [0.576, 4.932, 6.738], [10.242, 9.147, 5.61], [1.446, 8.7, 9.472], [8.096, 10.448, 9.723], [6.369, 2.398, 9.54], [5.98, 1.523, 8.243], [10.139, 7.314, 10.385], [2.896, 9.531, 14.987], [8.861, 4.294, 10.238], [7.598, 7.821, 12.394], [1.67, 0.915, 8.466], [10.326, 1.927, 5.98], [8.086, 10.448, 8.096], [1.347, 5.677, 9.32], [2.287, 6.82, 11.426], [6.75, 5.423, 13.312], [4.068, 6.475, 17.334], [1.857, 4.173, 23.396], [1.678, 9.93, 18.019], [8.862, 5.618, 21.866], [5.184, 8.339, 19.446], [5.285, 5.728, 19.708], [10.657, 7.018, 19.206], [8.961, 3.193, 19.439], [1.771, 0.682, 19.756], [7.105, 1.782, 21.39], [10.558, 1.976, 19.287], [1.85, 1.73, 23.333], [2.317, 3.046, 15.572], [3.606, 3.026, 22.972], [1.865, 5.918, 19.75], [7.107, 3.032, 22.976], [8.915, 5.8, 19.687], [5.36, 9.424, 23.392], [3.525, 1.809, 19.178], [10.604, 7.025, 21.375], [3.646, 7.143, 19.3], [2.056, 8.372, 19.17], [5.422, 4.858, 15.79], [8.88, 9.688, 18.047], [4.891, 6.821, 15.373], [7.11, 9.752, 21.579], [8.863, 9.43, 23.39], [7.282, 1.925, 19.269], [3.61, 4.496, 21.58], [9.897, 2.979, 16.97], [7.012, 7.461, 19.259], [10.606, 9.752, 21.568], [5.846, 6.983, 10.562], [3.605, 1.775, 21.384], [8.898, 8.301, 19.554], [5.36, 0.367, 21.87], [10.61, 8.279, 22.958], [1.858, 0.364, 21.857], [10.599, 1.779, 21.378], [10.495, 1.393, 14.395], [8.97, 9.933, 15.904], [10.504, 5.577, 17.651], [8.858, 1.737, 23.342], [5.36, 5.615, 21.869], [9.027, 6.528, 14.107], [3.611, 8.278, 22.962], [7.12, 7.03, 21.384], [3.613, 7.024, 21.38], [3.612, 9.748, 21.572], [5.354, 4.176, 23.4], [7.114, 8.843, 17.784], [6.877, 3.498, 18.061], [1.859, 6.982, 23.328], [7.335, 1.908, 14.967], [1.092, 3.998, 16.807], [8.625, 4.668, 18.003], [8.87, 6.986, 23.34], [7.109, 4.503, 21.586], [5.424, 1.097, 19.564], [8.858, 0.371, 21.864], [1.859, 5.61, 21.862], [5.347, 4.822, 17.856], [5.353, 1.733, 23.346], [8.839, 0.57, 19.764], [5.365, 6.983, 23.338], [8.859, 4.181, 23.397], [10.609, 4.497, 21.576], [7.137, 6.057, 17.78], [7.115, 8.28, 22.968], [10.605, 3.026, 22.968], [1.861, 9.424, 23.383], [6.577, 3.724, 14.553], [3.429, 0.439, 17.754], [10.542, 0.603, 17.809], [10.547, 8.43, 17.655], [8.267, 4.494, 15.566], [1.586, 3.036, 18.575], [4.223, 8.804, 15.557], [5.681, -0.063, 16.771], [1.72, 9.731, 16.037], [10.648, 2.883, 11.581], [9.057, 1.407, 15.832], [5.192, 3.045, 13.408], [1.849, 1.873, 14.115], [4.994, 4.808, 11.646], [3.292, 0.477, 14.335], [3.419, 8.025, 12.453], [4.099, 6.534, 13.616], [4.82, 0.956, 12.284], [10.445, 8.262, 15.158], [4.135, 3.367, 18.212]]}, "run_times": ["melt and quench of 2 cells with the learned potential PET-MAD, 64 runs (164 atoms): 2,154 to 6,388 s each on 4 vCPUs (AMD EPYC, Intel Xeon).", "r²SCAN relaxation, 127 runs (164 atoms): 113 to 1,072 s each on 16 vCPUs (AMD EPYC, Intel Xeon).", "HSE06 single point, 3 runs (164 atoms): 432 to 1,224 s each on 16 vCPUs (AMD EPYC, Intel Xeon)."]}